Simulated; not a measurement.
{"formula": "LiSc2MgHg4", "space_group": "R-3m", "property": "relaxed structure and formation energy", "method": {"name": "r²SCAN", "program": "our DFT code", "known_error": "On alloys and other crystals with few anions or none in our tests, it missed measured formation enthalpies by 0.05 eV per atom and volumes by 1.5% on average. Its competing phases and elements may have used any of our builds. Put on one zero, their energies agreed within 0.13 meV per atom in nine of ten, but about one magnetic run in fifty ended in another state."}, "notes": ["A learned potential took the relaxation's first steps, and DFT finished it. No distortion of lower symmetry was looked for, except any that an order of spins or orbitals brings, so the crystal may be unstable against one.", "The values with spin–orbit coupling rest on a further run, with no atom moved. All the others leave it out. In our tests on six compounds, our DFT code and VASP differed by 0.01 eV per atom on average in the coupling's effect on the formation energy.", "The hull is built from a list of measured and predicted phases of these elements, in the same method. Most of those were relaxed by a learned potential and then loosely by DFT, which in a few left the potential's cell as it was.", "In our tests the cohesive energies of 22 transition metals missed by 0.4 eV per atom on average, and a compound carries its elements' errors in proportion.", "The states at the Fermi level are averaged over about 0.1 eV.", "A label such as Hg1 counts that element's sites, in the structure's order.", "Our list of phases has no other structure of this formula, so none was compared."], "structure": {"cell": {"a": 4.838, "c": 23.704}, "sites": [["Li", "3a", 0, 0, 0], ["Sc", "6c", 0, 0, 0.2492], ["Mg", "3b", 0, 0, 0.5], ["Hg", "6c", 0, 0, 0.1218], ["Hg", "6c", 0, 0, 0.3723]], "relaxed_in": "r²SCAN", "before_relaxation": {"source": "a calculated one from the Alexandria database", "space_group": "R-3m", "cell": {"a": 4.874, "c": 23.924}, "sites": [["Li", "3a", 0, 0, 0], ["Sc", "6c", 0, 0, 0.2492], ["Mg", "3b", 0, 0, 0.5], ["Hg", "6c", 0, 0, 0.1216], ["Hg", "6c", 0, 0, 0.3725]]}}, "values": {"formation_energy_eV_per_atom": -0.445, "energy_above_hull_meV_per_atom": 0, "cohesive_energy_eV_per_atom": 2.09, "band_gap_eV": 0.0, "states_at_fermi_level_per_eV_per_atom": 0.36, "unenhanced_sommerfeld_coefficient_mJ_per_K2_per_mol_of_atoms": 0.85, "density_g_per_cm3": 9.57, "volume_Å3_per_atom": 20.02, "magnetic_order": "none", "formation_energy_with_spin_orbit_eV_per_atom": -0.508, "band_gap_with_spin_orbit_eV": 0.0, "states_at_fermi_level_with_spin_orbit_per_eV_per_atom": 0.39, "dimensions_of_bonding": 3, "is_polar": false, "nearest_neighbours_Å": {"Li–Hg": 2.89, "Sc–Hg": 2.92, "Mg–Hg": 2.99}, "neighbours": {"Li": "8 Hg (2 at 2.89 and 6 at 2.94 Å) and 6 Sc at 3.43 Å", "Sc": "8 Hg at 2.92 to 3.02 Å, 3 Mg at 3.41 Å and 3 Li at 3.43 Å", "Mg": "8 Hg (6 at 2.99 and 2 at 3.03 Å) and 6 Sc at 3.41 Å", "Hg1": "1 Li at 2.89 Å, 4 Sc (3 at 2.93 and 1 at 3.02 Å), 3 Mg at 2.99 Å and 6 Hg (3 at 3.42 and 3 at 3.51 Å)", "Hg2": "4 Sc (1 at 2.92 and 3 at 2.99 Å), 3 Li at 2.94 Å, 1 Mg at 3.03 Å and 6 Hg (3 at 3.35 and 3 at 3.42 Å)"}, "lowest_mixture_of_other_formulas": [{"formula": "ScMgHg2", "space_group": "Fm-3m", "share_of_atoms": 0.5, "formation_energy_eV_per_atom": -0.435, "structure_is_from": "the Materials Project"}, {"formula": "LiSc3Hg4", "space_group": "I4/mmm", "share_of_atoms": 0.333, "formation_energy_eV_per_atom": -0.474, "structure_is_from": "Alexandria"}, {"formula": "LiHg", "space_group": "Pm-3m", "share_of_atoms": 0.167, "formation_energy_eV_per_atom": -0.379, "structure_is_from": "the Materials Project"}], "energy_above_that_mixture_meV_per_atom": -7}, "notes_on_the_results": {"notes": ["The formation energy is relative to bcc Li, hcp Sc (ferromagnetic in r²SCAN, unlike the real metal; the moments lower that metal by about 40 meV per Sc atom), hcp Mg and solid Hg.", "No lower state came from starting with parallel or opposed spins."]}, "run_times": {"relaxation_and_ground_state": ["The learned potential PET-MAD, first guess at the structure, which DFT may not use (8 atoms): 16 s on 4 vCPUs (AMD EPYC).", "Our DFT code, r²SCAN single point, 8 runs (8 atoms): from 6 s (242 k-points, light settings) to 27 s (242 k-points, spin-polarised, light settings) on 4 vCPUs (Intel Xeon), summing to 1.9 min.", "Our DFT code, r²SCAN single point, 4 runs (16 atoms, spin-polarised, light settings): from 5 s (121 k-points) to 17 s (128 k-points) on 16 vCPUs (Intel Xeon), summing to 39 s.", "Our DFT code, r²SCAN relaxation (8 atoms, 256 k-points, 4 steps): 22 s on 4 vCPUs (Intel Xeon).", "Our DFT code, r²SCAN single point with band energies (8 atoms, 256 k-points, bands at 154 k-points): 8 s on 16 vCPUs (Intel Xeon).", "Our DFT code, r²SCAN single point with density of states (8 atoms, 108 k-points, 864-point k-mesh for the density of states): 19 s on 4 vCPUs (Intel Xeon).", "Our DFT code, r²SCAN+SOC single point with density of states (8 atoms, 108 k-points, 864-point k-mesh for the density of states): 27 s on 16 vCPUs (Intel Xeon).", "Together these used 31 vCPU-minutes."]}}